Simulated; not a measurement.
{"property": "XPS core-level shifts at a defect", "host": "monoclinic HfO₂", "formula": "HfO2", "space_group": "P2_1/c", "defect": "Al on a site of Hf", "symbol": "Al_Hf(-1)", "charge": -1, "series": ["Core-level shifts of the host's atoms around a guest on a site of Hf in monoclinic HfO₂"], "method": "Every value is calculated by DFT, and not measured, in the plane-wave PAW program VASP 6.6.1. The cell has 144 sites, on a lattice from r²SCAN in our DFT code, with one mean-value k-point, a cutoff of 410 eV and the PAW files Al_GW, Hf_sv_GW and O. The start is the lowest state of this charge in an earlier search of many sites, shapes and spins, in r²SCAN and HSE06. Its relaxation is in the meta-GGA r²SCAN, as a closed shell. That state's bonds, charges and core levels are used to choose at most three atoms, within 5.5 Å of the defect. On that structure, r²SCAN, the screened hybrid HSE06 and the GGA PBEsol give each one's binding energy as the difference of two total energies (ΔSCF), without and with a whole core hole. Its electron leaves the cell, the valence electrons relax, and the atoms and the other core electrons are held. The hole has no spin, and there is no spin–orbit coupling. Such an energy holds a constant of the PAW file, so only its shift is given, from a reference in the same supercell. Our own code aligns each cell with the perfect one by its far atoms' core levels, and takes out the potential of a charged defect's images, as Kumagai and Oba's point charges (Phys. Rev. B 89, 195205) in the crystal's calculated static permittivity. Bader charges are from critic2, with the smooth valence density summed in the whole density's basins, so they can differ from all-electron ones. The warm-ups start from neutral atoms' density, which in a charged cell draws a harmless warning from VASP's mixer (BRMIX).", "definitions": "A positive shift is to a higher binding energy. It's that between two peaks of one sample, with one Fermi level, in the limit of few defects. A defect that moves the Fermi level also moves all the peaks together, which isn't counted. A charged defect's own potential is counted, with no screening by free carriers or by a nearby defect of the other sign. The initial-state part is from the Kohn–Sham core level in the ground state, and the screening part is the rest, which is negative where the electrons screen the hole better than at the reference. The final state is the one that an SCF with a closed shell reached, and there are no satellites, widths or intensities. Few atoms lie beside a dilute defect, so a shift doesn't show that its peak could be seen. A small v is a vacancy.", "lab_check": "This method missed its lab check, whose mark was a mean miss of 25%. On 36 shifts of a host's atom with one or two known bonds changed, r²SCAN's mean miss was 0.63 eV, or 56% of the measured shifts' mean size (59% in HSE06 and 52% in PBEsol). Of the 34 that were measured at 0.3 eV or more, it gave 33 the right sign and 1 almost no shift, but it gave the smaller shift of Si–H in silicon the wrong sign. All are lines of O, C, Si, Ge or As, so no metal's line was checked, and none was measured at a lone defect in a bulk crystal. They are of the same bond at a surface, at an interface or in a film, where its strain, screening and charge differ. Our shift was too large in 13 of the 14 where our defect was charged (mostly O–H), and too small in 15 of the 22 where it was neutral. On 6 shifts between two forms of a guest, mostly in heavily doped or implanted samples, r²SCAN's mean miss was 2.55 eV (89%), with every sign right. Most of that miss is from two shifts in SiO₂ between forms of opposite charge, which it made about 2.5 times too large.", "known_error": "In our tests in r²SCAN, a cell about twice as large moved 35 shifts at 16 charged defects by a mean 0.02 eV (1.5% of their mean size) and at most 0.08, and 12 shifts at 6 neutral ones by a mean 0.04 eV (6%) and at most 0.15, at a deep defect in silicon. A cutoff of 600 eV with harder PAW files for the light elements moved 20 shifts by a mean 0.01 eV (0.7%). Like atoms' core levels in the perfect cells differ by up to 0.04 eV, and mostly by under 0.01, so a shift of under 0.1 eV means little. Searching 61 defects again, with three times the random moves, found a lower state at 7 of their 183 stable charges (4%).", "notes": ["Al's own line isn't given, as this defect is the reference for Al's other forms in this crystal.", "In our tests on a few gas molecules, this PAW file for Hf, with its frozen core, made Hf 4f shifts from the HfO₂ molecule's line about 0.3 eV (19%) larger than all-electron ΔSCF's in PySCF."], "lines": [{"line": "O 1s", "atom": "O5", "which": "the O whose bonds the defect changes most, or one of several such, which is on or near a site of its own, 2.1 Å from the nearest part of the defect", "neighbours_in_r²SCAN": "1 Al at 2.07 Å and 3 Hf at 2.13 to 2.27 Å", "Bader_charge_in_r²SCAN_e": -1.43, "against": "the line of O on the same kind of site in the perfect crystal", "shift_eV": {"r²SCAN": -0.49, "HSE06": -0.52, "PBEsol": -0.48}, "shift_from_the_mean_line_of_all_its_sites_eV": {"r²SCAN": -0.25, "HSE06": -0.26, "PBEsol": -0.24}, "agreement_between_methods": "The three methods agree on the sign. They span 0.04 eV, or 8% of their mean size.", "parts_in_r²SCAN_eV": {"initial_state": -0.52, "screening": 0.03}, "alignment_and_images_included_in_r²SCAN_eV": -0.26, "reference_sites_in_r²SCAN": [{"is_this_atom's": true, "share": 0.5, "neighbours": "4 Hf at 2.14 to 2.25 Å", "Bader_charge_e": -1.35, "shift_from_the_mean_eV": 0.24}, {"share": 0.5, "neighbours": "3 Hf at 2.04 to 2.14 Å", "Bader_charge_e": -1.29, "shift_from_the_mean_eV": -0.24}]}, {"line": "O 1s", "atom": "O8", "which": "of the O at and around the defect, the one with the largest initial-state shift, which is on or near a site of its own, 2.8 Å from the nearest part of the defect", "neighbours_in_r²SCAN": "3 Hf at 2.05 to 2.10 Å", "Bader_charge_in_r²SCAN_e": -1.31, "against": "the line of O on the same kind of site in the perfect crystal", "shift_eV": {"r²SCAN": -0.87, "HSE06": -0.9, "PBEsol": -0.82}, "shift_from_the_mean_line_of_all_its_sites_eV": {"r²SCAN": -0.63, "HSE06": -0.64, "PBEsol": -0.58}, "agreement_between_methods": "The three methods agree on the sign. They span 0.08 eV, or 9% of their mean size.", "parts_in_r²SCAN_eV": {"initial_state": -0.9, "screening": 0.03}, "alignment_and_images_included_in_r²SCAN_eV": -0.26, "reference_sites_in_r²SCAN": [{"is_this_atom's": true, "share": 0.5, "neighbours": "4 Hf at 2.14 to 2.25 Å", "Bader_charge_e": -1.35, "shift_from_the_mean_eV": 0.24}, {"share": 0.5, "neighbours": "3 Hf at 2.04 to 2.14 Å", "Bader_charge_e": -1.29, "shift_from_the_mean_eV": -0.24}]}, {"line": "Hf 4f", "atom": "Hf17", "which": "of the Hf at and around the defect, the one with the largest initial-state shift, which is on or near a site of its own, 3.7 Å from the nearest part of the defect", "neighbours_in_r²SCAN": "7 O at 2.05 to 2.25 Å", "Bader_charge_in_r²SCAN_e": 2.64, "against": "the line of Hf in the perfect crystal", "shift_eV": {"r²SCAN": -0.4, "HSE06": -0.41, "PBEsol": -0.38}, "agreement_between_methods": "The three methods agree on the sign. They span 0.03 eV, or 8% of their mean size.", "parts_in_r²SCAN_eV": {"initial_state": -0.4, "screening": 0.0}, "alignment_and_images_included_in_r²SCAN_eV": -0.25, "reference_sites_in_r²SCAN": [{"neighbours": "7 O at 2.04 to 2.25 Å", "Bader_charge_e": 2.65}]}], "structure_in_r²SCAN": {"shape": "One Al lies on a 7-fold site of Hf, with 6 O at 1.85 to 2.12 Å.", "largest_force_eV_per_Å": 0.02, "triplet_above_the_closed_shell_at_this_structure_and_k_point_eV": 4.66, "nearest_and_most_shifted_atoms": {"columns": "atom, x, y and z (Å from the defect's middle), Bader charge (e), and initial-state shift (eV; Hf 4f and O 1s) from its own site in the perfect crystal, or for one of the defect's own atoms from its reference", "rows": ["Al1 0.000 0.000 0.000 +2.52 –", "O2 -1.543 -1.017 -0.119 -1.39 -0.47", "O3 -0.617 0.702 -1.686 -1.37 -0.43", "O4 -0.923 1.464 0.884 -1.41 -0.45", "O5 1.603 1.114 -0.688 -1.43 -0.52", "O6 0.766 -1.215 1.522 -1.42 -0.50", "O7 1.159 -1.454 -1.016 -1.40 -0.38", "O8 1.440 1.292 2.010 -1.31 -0.90", "Hf9 -2.326 -0.359 -1.988 +2.64 -0.29", "Hf10 0.544 2.208 -2.370 +2.64 -0.21", "Hf11 2.744 -0.340 -1.952 +2.65 -0.18", "Hf12 2.295 -2.437 0.618 +2.64 -0.25", "O13 -1.156 -1.857 -2.728 -1.30 -0.23", "Hf14 -0.253 2.185 2.782 +2.64 -0.39", "Hf15 2.316 2.618 0.634 +2.66 -0.33", "O16 -3.401 1.188 -0.783 -1.36 -0.15", "Hf17 1.912 -0.306 3.205 +2.64 -0.40"]}, "primitive_cell_Å": ["5.1136 0.0000 -0.0068", "0.0000 5.1816 0.0000", "-0.8647 0.0000 5.2237"], "supercell_matrix": [[-1, 2, -1], [1, 2, 1], [2, -1, -1]], "nearest_image_Å": 12.4}, "run_times": ["r²SCAN relaxation in VASP, with core levels and a triplet's single point (144 atoms): 535 s on 16 vCPUs (AMD EPYC).", "r²SCAN relaxation of the perfect cell in VASP, with core levels and Bader charges (144 atoms): 341 s on 16 vCPUs (AMD EPYC).", "r²SCAN single point in VASP, and its Bader charges in critic2, 2 runs (144 atoms): 180 to 274 s each on 16 vCPUs (AMD EPYC, Intel Xeon).", "r²SCAN single points without a core hole and with each, in VASP, from a semilocal warm-up, 3 runs (144 atoms): 580 to 1,543 s each on 16 vCPUs (AMD EPYC, Intel Xeon).", "HSE06 single point without a core hole, in VASP, from a semilocal warm-up, 2 runs (144 atoms): 1,096 to 1,415 s each on 16 vCPUs (AMD EPYC, Intel Xeon).", "HSE06 single point with a core hole, in VASP, from a semilocal warm-up, 6 runs (144 atoms): 1,038 to 2,095 s each on 16 vCPUs (AMD EPYC, Intel Xeon).", "PBEsol single points without a core hole and with each, in VASP, from a semilocal warm-up, 3 runs (144 atoms): 370 to 698 s each on 16 vCPUs (AMD EPYC).", "PBEsol single point without a core hole, in VASP, from a semilocal warm-up (144 atoms): 222 s on 16 vCPUs (AMD EPYC)."]}